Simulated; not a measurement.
{"material": "amorphous SiO₂/largely crystalline HfO₂ with an oxide layer of 75% Ca and 25% Sn", "family": "dipole layers between amorphous silica and largely crystalline hafnia", "design": {"dopant": "Sn", "codopant": "Ca", "share": 75}, "added_cations_1e14_per_cm2": {"Ca": 5.44, "Sn": 1.81}, "method": "Learned potentials made this structure. NEP89 quenched the two films, and PET-MAD relaxed them, and then, with every mass set to 25 u, melted the middle of the stack at 5000 K, held it at 3200 K for 4.5 ps, cooled it to 1400 K in 9 ps and then to 100 K, and relaxed it. r²SCAN at 500 eV (PAW, Γ point, dipole correction) then relaxed it for up to 12 steps, towards 0.12 eV/Å. Atoms tagged 0 stayed where the potentials put them, and those tagged 2 moved as one body. The undoped stacks' and crystalline oxides' values were calculated beforehand in the DFT code, with the same PAW files. A threshold shift is the vacuum step of a blank, which is the same stack with a layer of HfO₂, less this stack's.", "check_against_measurements": "This method missed its check: for six elements, differences between mean shifts were 0.32 V off, where 0.25 was allowed and predicting no change gives 0.44. That supports a large change's direction, and not its size. The other quantities are unchecked. No measured shift was compared for Ca. No measured shift was compared for Sn.", "limits": "There is no silicon channel, gate metal or fixed charge, and the layer was put at the interface by hand. The potentials have no explicit long-range electrostatics. PET-MAD's energies favour large dipoles more than r²SCAN's do, so it probably exaggerates differences between layers. The slab's free faces can set its gap. The melt's height is fixed by an assumed volume for each oxide, which the added thickness mostly repeats.", "note": "This is one small glass. Its step scatters from glass to glass by 0.6 to 1.2 V, depending on the layer, so only the mean of many is a prediction. A state's shares are as the DFT code divides it among the atoms, and another division would give other shares.", "zero_of_the_shifts": "The blank only adds HfO₂ to HfO₂, which should shift nothing, yet its vacuum step lies 0.26 ± 0.05 V from that of the stack with no layer, for an unknown cause. So the zero of these shifts is unsure by about that much, and those from the blank were mostly more negative than the measured ones.", "threshold_shift_of_all_cells_V": {"mean": -0.666, "standard_error": 0.08, "cells": 123, "mean_from_the_stack_with_no_layer": -0.394}, "r2SCAN": {"vacuum_step_hafnia_less_silica_eV": -0.044, "slab_gap_eV": 3.489, "highest_filled_state_shares": {"O": 0.94, "Si": 0.0, "Hf": 0.04, "Ca": 0.01, "Sn": 0.0}, "lowest_empty_state_shares": {"O": 0.58, "Si": 0.06, "Hf": 0.06, "Ca": 0.04, "Sn": 0.26}, "threshold_shift_V": -1.733, "largest_force_left_eV_per_angstrom": 0.402, "dopants": {"Ca": {"effective_coordination_number": 4.63, "oxygen_bond_angstrom": 2.33, "share_of_its_oxygens_on_Si": 0.67, "share_of_its_oxygens_on_Hf": 0.67}, "Sn": {"effective_coordination_number": 5.23, "oxygen_bond_angstrom": 2.042, "share_of_its_oxygens_on_Si": 0.73, "share_of_its_oxygens_on_Hf": 0.45}}, "Si_O_Si_bridges": 34, "oxygens_on_one_Si": 28, "O_O_bonds": 0}, "structure_from_the_learned_potentials": {"cell_angstrom": [10.5, 10.5, 29.0], "elements": "O O Si O Si Si Si O O O O Si O O O O O O O Si O Si O Si O Si Si O O Si O Si O O O O O Si O O Si O Si Si O O Si O O O O Si Si O O O Si O Si O O O O O O O O Si O Si Si O O O O O Hf O O Hf Hf Hf O O Hf O O O O O Hf O O Hf Hf Hf Hf O O O O O Hf O Hf O O O Hf O O O O O O O Hf Hf Hf Hf Hf O Hf Hf O O O O O O Hf O O Hf O O O Hf O O Hf O O O Ca O O Ca Sn Ca O Ca O O Sn O Ca Ca O O O O", "tags": "101011100100100101101010100100100100001110111010000001001110011101100010112121111111211222211212121111211221211222221111112121111111211112211111111111111111111111", "positions_angstrom": [[3.381, 1.382, 9.977], [4.858, 1.587, 7.606], [5.775, 5.692, 10.084], [4.294, 5.002, 6.685], [0.868, 8.082, 16.748], [1.869, 9.039, 11.349], [6.913, 5.827, 16.093], [9.667, 4.363, 6.089], [8.791, 8.791, 8.232], [1.079, 8.005, 12.412], [9.619, 6.216, 7.752], [8.195, 3.984, 6.71], [6.576, 7.862, 13.399], [8.882, 0.385, 5.138], [7.023, 5.058, 6.354], [8.046, 5.218, 17.098], [2.601, 3.229, 5.873], [2.696, 3.219, 11.719], [5.371, 2.231, 12.291], [2.325, 1.642, 5.974], [0.351, 1.77, 11.19], [7.65, 1.052, 5.984], [0.545, 5.397, 13.364], [9.894, 7.629, 8.489], [4.871, 9.736, 13.197], [5.708, 5.776, 6.941], [1.197, 8.036, 6.213], [9.814, 7.899, 17.177], [0.794, 8.129, 7.81], [0.125, 5.529, 6.659], [5.444, 7.19, 10.698], [8.999, 10.402, 8.238], [2.305, 1.253, 7.577], [4.976, 9.517, 10.167], [0.942, 1.291, 5.231], [7.701, 0.554, 7.536], [5.988, 5.991, 8.529], [3.509, 1.893, 8.484], [5.69, 4.814, 15.903], [2.482, 10.22, 12.23], [4.272, 8.115, 9.896], [0.524, 9.231, 5.36], [0.066, 2.734, 16.585], [3.181, 4.745, 11.45], [7.609, 2.614, 10.699], [8.339, 3.732, 8.307], [10.276, 0.304, 10.92], [3.242, 3.494, 8.493], [4.696, 9.592, 7.05], [5.389, 7.23, 6.28], [7.774, 2.646, 5.931], [4.857, 0.524, 6.348], [4.173, 8.086, 6.957], [4.498, 4.798, 10.461], [3.883, 7.493, 8.451], [3.593, 0.827, 5.365], [8.203, 3.928, 9.977], [3.136, 1.659, 14.028], [8.065, 7.286, 13.724], [1.544, 5.079, 7.319], [6.196, 0.616, 5.45], [7.199, 5.105, 10.506], [3.61, 5.451, 12.82], [10.1, 7.314, 10.023], [0.556, 6.672, 5.592], [9.162, 0.422, 9.736], [2.902, 7.994, 10.71], [10.387, 0.167, 5.718], [2.803, 8.039, 6.097], [2.924, 4.26, 7.088], [6.966, 1.885, 12.051], [10.269, 0.291, 7.328], [5.012, 2.83, 20.576], [8.466, 1.081, 21.075], [6.131, 4.571, 22.039], [6.342, 10.31, 15.722], [1.856, 6.318, 23.015], [4.305, 1.943, 16.406], [3.157, 8.015, 19.279], [1.88, 9.793, 19.193], [8.856, 4.575, 18.939], [5.281, 0.573, 17.292], [10.485, 4.141, 17.391], [8.503, 8.053, 21.121], [9.542, 1.069, 22.793], [7.612, 2.953, 19.463], [9.516, 1.606, 17.105], [6.13, 1.071, 22.046], [8.328, 2.819, 23.14], [3.186, 8.069, 22.977], [7.019, 6.324, 21.42], [7.085, 0.293, 11.741], [8.852, 8.515, 14.426], [1.857, 9.815, 23.019], [4.14, 8.067, 21.118], [7.02, 2.82, 21.421], [1.569, 2.602, 19.18], [8.326, 6.313, 23.136], [1.573, 2.131, 16.972], [3.924, 9.826, 16.21], [2.598, 4.567, 19.265], [0.531, 8.323, 19.626], [9.543, 4.569, 22.78], [3.752, 7.443, 14.92], [2.551, 0.749, 15.697], [3.182, 1.067, 22.966], [0.105, 2.811, 22.077], [10.211, 6.012, 19.295], [7.02, 9.821, 21.424], [8.52, 4.638, 21.071], [2.616, 6.346, 21.181], [8.325, 9.815, 23.146], [0.104, 6.317, 22.08], [0.104, 9.815, 22.088], [6.129, 8.071, 22.047], [0.817, 4.564, 23.853], [4.076, 4.565, 21.104], [4.126, 1.054, 21.107], [6.077, 9.182, 11.856], [2.336, 6.275, 14.139], [10.478, 6.113, 11.534], [7.913, 6.015, 14.742], [9.542, 8.069, 22.789], [9.051, 7.898, 19.112], [3.184, 4.571, 22.965], [7.641, 6.41, 19.42], [2.678, 4.944, 15.428], [2.681, 9.832, 21.163], [8.116, 9.744, 19.323], [6.197, 7.304, 16.3], [5.279, 8.74, 14.991], [5.163, 9.825, 20.451], [0.816, 1.069, 23.862], [8.766, 1.248, 18.996], [7.04, 1.219, 17.785], [8.801, 6.796, 12.398], [2.513, 2.67, 21.067], [1.855, 2.816, 23.013], [0.815, 8.063, 23.86], [10.147, 3.075, 15.082], [1.64, 6.46, 19.351], [5.037, 6.279, 20.55], [10.162, 2.996, 19.486], [0.532, 0.736, 19.344], [7.947, 1.383, 15.512], [7.851, 2.292, 13.335], [0.873, 9.744, 10.294], [10.04, 2.961, 12.939], [3.532, 1.405, 12.059], [4.01, 6.166, 16.856], [1.743, 6.826, 17.336], [1.172, 3.276, 9.876], [1.818, 5.342, 10.764], [9.663, 4.347, 10.633], [0.088, 9.191, 13.807], [0.921, 7.74, 15.113], [4.338, 3.529, 14.687], [10.026, 5.49, 15.693], [9.73, 10.2, 12.313], [1.505, 9.514, 17.169], [3.275, 0.938, 19.075], [0.852, 0.17, 14.776]]}, "structure_after_r2SCAN": {"cell_angstrom": [10.5, 10.5, 29.0], "elements": "O O Si O Si Si Si O O O O Si O O O O O O O Si O Si O Si O Si Si O O Si O Si O O O O O Si O O Si O Si Si O O Si O O O O Si Si O O O Si O Si O O O O O O O O Si O Si Si O O O O O Hf O O Hf Hf Hf O O Hf O O O O O Hf O O Hf Hf Hf Hf O O O O O Hf O Hf O O O Hf O O O O O O O Hf Hf Hf Hf Hf O Hf Hf O O O O O O Hf O O Hf O O O Hf O O Hf O O O Ca O O Ca Sn Ca O Ca O O Sn O Ca Ca O O O O", "tags": "101011100100100101101010100100100100001110111010000001001110011101100010112121111111211222211212121111211221211222221111112121111111211112211111111111111111111111", "positions_angstrom": [[3.524, 1.399, 9.993], [4.858, 1.587, 7.606], [5.781, 5.767, 10.097], [4.294, 5.002, 6.685], [0.931, 8.537, 16.733], [1.882, 9.21, 11.332], [6.868, 6.238, 16.051], [9.667, 4.363, 6.089], [8.791, 8.791, 8.232], [1.062, 8.216, 12.389], [9.619, 6.216, 7.752], [8.195, 3.984, 6.71], [6.551, 8.233, 13.335], [8.882, 0.385, 5.138], [7.023, 5.058, 6.354], [8.015, 5.691, 17.064], [2.601, 3.229, 5.873], [2.747, 3.3, 11.664], [5.503, 2.395, 12.334], [2.325, 1.642, 5.974], [0.416, 1.939, 10.877], [7.65, 1.052, 5.984], [0.536, 5.79, 13.448], [9.894, 7.629, 8.489], [4.838, 10.143, 12.962], [5.708, 5.776, 6.941], [1.197, 8.036, 6.213], [9.874, 8.451, 17.161], [0.794, 8.129, 7.81], [0.125, 5.529, 6.659], [5.46, 7.275, 10.68], [8.999, 10.402, 8.238], [2.305, 1.253, 7.577], [5.068, 9.579, 9.963], [0.942, 1.291, 5.231], [7.701, 0.554, 7.536], [5.988, 5.991, 8.529], [3.509, 1.893, 8.484], [5.643, 5.215, 15.903], [2.359, 10.446, 12.239], [4.302, 8.187, 9.856], [0.524, 9.231, 5.36], [0.072, 3.091, 16.61], [3.192, 4.849, 11.507], [7.7, 2.723, 10.723], [8.339, 3.732, 8.307], [10.358, 0.462, 10.769], [3.242, 3.494, 8.493], [4.696, 9.592, 7.05], [5.389, 7.23, 6.28], [7.774, 2.646, 5.931], [4.857, 0.524, 6.348], [4.173, 8.086, 6.957], [4.486, 4.912, 10.491], [3.883, 7.493, 8.451], [3.593, 0.827, 5.365], [8.243, 4.031, 9.975], [3.065, 1.944, 13.986], [8.038, 7.625, 13.644], [1.544, 5.079, 7.319], [6.196, 0.616, 5.45], [7.209, 5.187, 10.508], [3.622, 5.525, 12.901], [10.132, 7.39, 10.025], [0.556, 6.672, 5.592], [9.128, 0.427, 9.723], [2.981, 8.196, 10.757], [10.387, 0.167, 5.718], [2.803, 8.039, 6.097], [2.924, 4.26, 7.088], [7.089, 2.009, 12.081], [10.269, 0.291, 7.328], [5.22, 3.214, 20.576], [8.666, 1.531, 21.027], [6.351, 4.972, 22.022], [6.344, 10.622, 15.662], [2.076, 6.718, 22.999], [4.198, 2.332, 16.359], [3.375, 8.383, 19.269], [2.194, 10.174, 19.143], [8.925, 5.046, 18.878], [5.221, 0.979, 17.249], [10.372, 4.533, 17.322], [8.725, 8.463, 21.107], [9.761, 1.47, 22.777], [7.658, 3.419, 19.398], [9.59, 1.895, 17.142], [6.35, 1.472, 22.03], [8.547, 3.22, 23.124], [3.406, 8.47, 22.961], [7.239, 6.724, 21.404], [7.174, 0.43, 11.664], [8.877, 8.84, 14.312], [2.076, 10.216, 23.003], [4.37, 8.453, 21.126], [7.24, 3.221, 21.405], [1.595, 3.153, 19.226], [8.545, 6.714, 23.12], [1.591, 2.57, 17.029], [3.905, 10.242, 16.064], [2.711, 5.039, 19.189], [0.726, 8.785, 19.589], [9.763, 4.97, 22.764], [3.746, 7.831, 14.802], [2.495, 1.14, 15.72], [3.402, 1.468, 22.95], [0.325, 3.212, 22.061], [10.344, 6.454, 19.23], [7.24, 10.222, 21.408], [8.722, 5.032, 21.042], [2.829, 6.732, 21.173], [8.545, 10.216, 23.13], [0.324, 6.718, 22.064], [0.324, 10.216, 22.072], [6.349, 8.472, 22.031], [1.036, 4.965, 23.837], [4.297, 4.957, 21.106], [4.375, 1.429, 21.105], [6.082, 9.408, 11.708], [2.364, 6.595, 14.098], [10.413, 6.231, 11.595], [7.838, 6.377, 14.675], [9.762, 8.47, 22.773], [9.233, 8.333, 19.107], [3.404, 4.972, 22.949], [7.813, 6.847, 19.406], [2.646, 5.347, 15.475], [2.915, 10.222, 21.142], [8.211, 10.17, 19.347], [6.151, 7.724, 16.202], [5.264, 9.138, 14.89], [5.387, 10.192, 20.539], [1.036, 1.47, 23.846], [8.64, 1.684, 18.92], [7.02, 1.592, 17.723], [8.731, 7.064, 12.323], [2.752, 3.135, 21.039], [2.075, 3.217, 22.997], [1.035, 8.464, 23.844], [10.216, 3.342, 15.076], [1.781, 6.913, 19.382], [5.258, 6.667, 20.545], [10.199, 3.382, 19.423], [1.149, 1.265, 19.542], [8.106, 1.409, 15.478], [8.031, 2.292, 13.35], [0.916, 9.842, 10.204], [10.42, 2.337, 13.132], [3.679, 1.503, 12.091], [3.989, 6.556, 16.863], [1.822, 7.333, 17.369], [1.186, 3.59, 9.829], [1.836, 5.52, 10.883], [9.688, 4.543, 10.552], [0.159, 9.491, 13.767], [0.998, 8.175, 15.106], [4.298, 3.884, 14.69], [9.938, 5.707, 15.499], [9.897, 10.59, 12.284], [1.569, 10.004, 17.115], [3.85, 1.005, 18.893], [0.71, 0.636, 14.68]]}, "run_times": ["melt and quench of 2 cells with the learned potential PET-MAD, 64 runs (162 atoms): 1,901 to 6,134 s each on 4 vCPUs (AMD EPYC, Intel Xeon).", "r²SCAN relaxation, 128 runs (162 atoms): 123 to 1,045 s each on 16 vCPUs (AMD EPYC, Intel Xeon).", "HSE06 single point, 4 runs (162 atoms): 644 to 1,051 s each on 16 vCPUs (Intel Xeon)."]}